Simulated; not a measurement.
{"formula": "Bi5Al3Br12", "space_group": "R-3c", "property": "spin–orbit splittings at the band edges", "method": {"name": "r²SCAN with spin–orbit coupling", "program": "dft", "known_error": "In our tests on 11 semiconductors with no atom heavier than tellurium, r²SCAN's split-off energies were typically 5% under the measured ones (in Carrier and Wei, arXiv:cond-mat/0403409), while its gaps are usually too narrow, and its spin splittings have had only one test against measurement (Sakano et al., arXiv:1205.3005)."}, "notes": ["The bands, and so the gap, were made self-consistent with spin–orbit coupling, with no atom moved.", "The crystal has an inversion, which with time reversal keeps every level twofold, so no band's spins are split.", "Coordinates of k are in the reciprocal axes of the conventional cell.", "The remaining notes are on the crystal's structure and ground state.", "Without spin–orbit coupling, the gap in r²SCAN+rVV10 of a compound of Pb, Bi or Po can be far wider than the real one, as it is in PbTe and Bi₂Te₃.", "With spin–orbit coupling a gap in r²SCAN+rVV10 is usually too narrow, so it needn't be nearer the real one than the gap without."], "caution": "The crystal's structure or ground state is in some doubt; see the notes after the results.", "structure": {"cell": {"a": 12.253, "c": 30.923}, "sites": [["Bi", "12c", 0, 0, 0.173], ["Bi", "18e", 0.1536, 0, 0.25], ["Al", "18e", 0.5204, 0, 0.25], ["Br", "36f", 0.0097, 0.4178, 0.189], ["Br", "36f", 0.0541, 0.2153, 0.4066]], "relaxed_in": "r²SCAN+rVV10", "starting_structure": "a calculated one from the Materials Project"}, "values": {"r²SCAN_gap_without_the_coupling_eV": 1.84, "r²SCAN_gap_with_the_coupling_eV": 1.48, "valence_top_at": "zone-boundary point k = (0, 0.5, 1)", "conduction_bottom_at": "zone-boundary point k = (0, 0.5, 1)", "valence_spin_splitting_meV": 0, "valence_spin_splitting_coefficient_α_eV_Å": 0, "conduction_spin_splitting_meV": 0, "conduction_spin_splitting_coefficient_α_eV_Å": 0}, "ground_state": {"method": "r²SCAN+rVV10", "program": "dft", "energy_above_hull_meV_per_atom": 14, "magnetic_order": "none"}, "notes_on_the_results": {"notes": ["Without the coupling, neither edge is a threefold level that lies clear of the other bands, so no split-off energy is given.", "The remaining notes are on the crystal's structure and ground state.", "The ground state's band edges weren't searched for again with spin–orbit coupling, so its gap with that may be too wide."]}, "run_times": {"this_property": ["r²SCAN single point (40 atoms, 2×2×2 k-mesh): 28 s on 4 vCPUs (AMD EPYC).", "r²SCAN single point (40 atoms, 3×3×3 k-mesh): 12 s on 16 vCPUs (AMD EPYC).", "r²SCAN single point with band energies, 2 runs (40 atoms, 2×2×2 k-mesh): 28 s (bands at 26 k-points) and 29 s (bands at 31 k-points) on 16 vCPUs (AMD EPYC).", "r²SCAN+SOC single point with band energies (40 atoms, 2×2×2 k-mesh, with a search for the band edges over many further k-points): 37 s on 16 vCPUs (AMD EPYC).", "Together these used 30 vCPU-minutes."]}}